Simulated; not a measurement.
{"formula": "Cs5IBr4", "space_group": "Immm", "property": "Bader charges", "method": {"name": "r²SCAN+rVV10, with Bader's analysis of the density", "program": "our DFT code", "known_error": "In our tests on over 100 crystals, our DFT code's and VASP's mean charges of an element differed by 0.01 e in the median, and by about 0.3 e at most, in perchlorates, where our DFT code's match a calculation with all the electrons."}, "notes": ["A Bader charge is not an oxidation state: in a salt it's usually smaller, and in an alloy it also counts how the atoms share the space.", "Our own script averages the atoms' charges, and gives any maximum of the density on a bond between two like atoms of a non-metal or metalloid to those atoms.", "The values leave out spin–orbit coupling.", "The remaining notes are on the crystal's structure and ground state.", "The gap of a halide in r²SCAN+rVV10 is typically 25 to 35% too narrow, by our tests.", "With spin–orbit coupling a gap in r²SCAN+rVV10 is usually too narrow, so it needn't be nearer the real one than the gap without."], "values": {"mean_charges_e": {"Cs": 0.83, "I": -0.8, "Br": -0.84}, "mean_basin_volumes_Å3": {"Cs": 41.4, "I": 61.1, "Br": 49.4}}, "structure": {"cell": {"a": 5.166, "b": 7.333, "c": 25.848}, "sites": [["Cs", "2a", 0, 0, 0], ["Cs", "4i", 0, 0, 0.1979], ["Cs", "4i", 0, 0, 0.3922], ["I", "2d", 0.5, 0, 0.5], ["Br", "4j", 0.5, 0, 0.1001], ["Br", "4j", 0.5, 0, 0.2956]], "relaxed_in": "r²SCAN+rVV10", "starting_structure": "a calculated one from the Alexandria database"}, "ground_state": {"method": "r²SCAN+rVV10", "program": "our DFT code", "energy_above_hull_meV_per_atom": 47, "magnetic_order": "none"}, "notes_on_the_results": {"notes": ["The basins leave out 5% of the cell, where the density is under 0.001 electrons per bohr³."]}, "run_times": {"this_property": ["Our DFT code, r²SCAN+rVV10 single point with Bader charges (10 atoms, 80 k-points): 39 s on 4 vCPUs (Intel Xeon)."]}}